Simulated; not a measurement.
{"formula": "V2WCr3", "space_group": "Cmmm", "property": "orbital make-up of the electronic states", "method": {"name": "r²SCAN, with Löwdin's projections of the states", "program": "our DFT code", "known_error": "In our tests on 61 crystals, our DFT code and VASP agreed within 0.05 eV on a centre and 1 point on a share nine times in ten, but another choice of orbitals often changes a share by 10 to 60% of itself, and typically moves a centre by 0.1 eV, or by 0.3 for an early metal's d and 0.7 for a metal's p."}, "notes": ["Our DFT code projects the states on free atoms' orbitals, made orthogonal by Löwdin's method, and our own script averages over energy, so counts and shares are approximate.", "A shell's centre is the mean energy of the middle 80% of its filled states, over all its element's atoms, and its marks are the means around their 10% and 90% points. Its count includes its share of the bonds, so a formally empty shell has one too.", "Energies are from the Fermi level, and states are counted down to −17 eV. A shell may have gaps between its marks, so its centre is a mean and needn't be a level. Weight in a distant band can pull a mark far out, and the centre too.", "Densities of states are of both spins, and are converged to about 5%, except beside narrow peaks and in dips. Those at the Fermi level are averaged over about 0.1 eV, so beside a steep edge they take in its tail.", "The rest of the states lies in shells that aren't named, such as most elements' outer s, or in no orbital, as between the atoms. Most metals' empty p shells aren't projected on, so their neighbours' counts and shares take in part of that weight.", "These states are calculated without spin–orbit coupling, which would split W 5d.", "The remaining notes are on the crystal's structure and ground state.", "r²SCAN puts the magnetic metals Cr, Fe and Co too low in energy beside many of their compounds, so one that has been made can seem unstable, most of all where that element is among its competing phases.", "r²SCAN can give a metal moments that are too large, or that the real one lacks, and can choose the wrong order."], "structure": {"cell": {"a": 4.205, "b": 12.53, "c": 2.97}, "sites": [["V", "4i", 0, 0.3316, 0], ["W", "2a", 0, 0, 0], ["Cr", "2c", 0.5, 0, 0.5], ["Cr", "4j", 0, 0.1685, 0.5]], "relaxed_in": "r²SCAN", "starting_structure": "a calculated one from the Alexandria database"}, "values": {"filled_shells": {"V 3d": {"electrons_per_atom": 3.9, "centre_eV": -1.57, "lower_mark_eV": -3.3, "upper_mark_eV": -0.4}, "W 5d": {"electrons_per_atom": 5.0, "centre_eV": -2.65, "lower_mark_eV": -4.2, "upper_mark_eV": -0.9}, "Cr 3d": {"electrons_per_atom": 5.2, "centre_eV": -1.69, "lower_mark_eV": -3.5, "upper_mark_eV": -0.4}}, "states_at_the_fermi_level_per_eV_per_atom": 0.73, "mean_states_per_eV_per_atom_in_ranges_from_the_fermi_level": {"−1.5 to 0 eV": 1.54, "−0.3 to 0 eV": 1.03, "0 to 0.3 eV": 0.52, "0 to 1.5 eV": 0.44}, "shares_at_the_fermi_level_percent": {"Cr 3d": 39, "V 3d": 37, "W 5d": 8, "the rest": 15}, "states_at_the_fermi_level_per_eV_per_atom_of_its_element": {"V 3d": 0.82, "W 5d": 0.36, "Cr 3d": 0.57}}, "ground_state": {"method": "r²SCAN", "program": "our DFT code", "energy_above_hull_meV_per_atom": 80, "magnetic_order": "ferrimagnetic"}, "notes_on_the_results": {"notes": ["Within 1.5 eV of the Fermi level the density of states, per eV and atom and averaged over about 0.1 eV, is highest (1.99) at −0.85 eV. It stays above half of that from −2.33 to −0.12 eV, which reaches beyond those 1.5 eV. Within 1.5 eV of the Fermi level it is lowest (0.32) at +0.55 eV."]}, "run_times": {"this_property": ["Our DFT code, r²SCAN single point with density of states (6 atoms, 972 k-points, 6,358-point k-mesh for the density of states, spin-polarised): 44 s on 16 vCPUs (AMD EPYC)."]}}